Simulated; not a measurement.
{"formula": "Fe3Ni4Zn", "space_group": "Pmmm", "property": "relaxed structure and formation energy", "method": {"name": "r²SCAN", "program": "dft", "known_error": "On magnetic metals in our tests, it missed measured formation enthalpies by 0.08 eV per atom and volumes by 2% on average. Its competing phases and elements may have used any of our builds. Put on one zero, their energies agreed within 0.13 meV per atom in nine of ten, but about one magnetic run in fifty ended in another state."}, "notes": ["A learned potential took the relaxation's first steps, and DFT finished it. No distortion of lower symmetry was looked for, except any that an order of spins or orbitals brings, so the crystal may be unstable against one.", "The hull is built from a list of measured and predicted phases of these elements, in the same method. Most of those were relaxed by a learned potential and then loosely by DFT, which in a few left the potential's cell as it was.", "In our tests the cohesive energies of 22 transition metals missed by 0.4 eV per atom on average, and a compound carries its elements' errors in proportion.", "The states at the Fermi level are averaged over about 0.1 eV.", "A label such as Fe1 counts that element's sites, in the structure's order.", "The formation energy is relative to ferromagnetic bcc Fe, ferromagnetic fcc Ni and hcp Zn.", "Our list of phases has no other structure of this formula, so none was compared.", "r²SCAN puts the magnetic metals Cr, Fe and Co too low in energy beside many of their compounds, so one that has been made can seem unstable, most of all where that element is among its competing phases. In our tests, the formation energies of CoSb, Co₂P, Zr₂Co, HfCo₂, FeGe, FeSi and Cr₃Si lay about 0.1 to 0.2 eV per atom above measured ones, but those of Pt's alloys with Cr or Fe (CrPt₃, FePt, FePt₃ and Fe₃Pt) lay about as far below.", "r²SCAN can give a metal moments that are too large, or that the real one lacks, and can choose the wrong order."], "structure": {"cell": {"a": 3.453, "b": 3.63, "c": 7.245}, "sites": [["Fe", "1a", 0, 0, 0], ["Fe", "2r", 0, 0.5, 0.2445], ["Ni", "1f", 0.5, 0.5, 0], ["Ni", "1h", 0.5, 0.5, 0.5], ["Ni", "2s", 0.5, 0, 0.2455], ["Zn", "1c", 0, 0, 0.5]], "relaxed_in": "r²SCAN", "before_relaxation": {"source": "a calculated one from the Alexandria database", "space_group": "Pmmm", "cell": {"a": 3.55, "b": 3.619, "c": 7.189}, "sites": [["Fe", "1a", 0, 0, 0], ["Fe", "2r", 0, 0.5, 0.2415], ["Ni", "1f", 0.5, 0.5, 0], ["Ni", "1h", 0.5, 0.5, 0.5], ["Ni", "2s", 0.5, 0, 0.2447], ["Zn", "1c", 0, 0, 0.5]]}}, "values": {"formation_energy_eV_per_atom": -0.095, "energy_above_hull_meV_per_atom": 47, "cohesive_energy_eV_per_atom": 4.36, "band_gap_eV": 0.0, "states_at_fermi_level_per_eV_per_atom": 0.54, "unenhanced_sommerfeld_coefficient_mJ_per_K2_per_mol_of_atoms": 1.27, "density_g_per_cm3": 8.55, "volume_Å3_per_atom": 11.35, "magnetic_order": "ferromagnetic", "kind_of_order_is_decided_in_this_method": true, "net_moment_μB_per_formula_unit": 11.12, "dimensions_of_bonding": 3, "is_polar": false, "nearest_neighbours_Å": {"Fe–Ni": 2.47, "Ni–Zn": 2.51}, "neighbours": {"Fe1": "8 Ni (4 at 2.48 and 4 at 2.51 Å) and 4 Fe at 2.54 Å [cuboctahedron]", "Fe2": "8 Ni (2 at 2.47, 4 at 2.51 and 2 at 2.53 Å), 2 Fe at 2.54 Å and 2 Zn at 2.59 Å [cuboctahedron]", "Ni1": "8 Fe (4 at 2.47 and 4 at 2.51 Å) and 4 Ni at 2.54 Å [cuboctahedron]", "Ni2": "4 Zn at 2.51 Å, 4 Fe at 2.53 Å and 4 Ni at 2.59 Å [cuboctahedron]", "Ni3": "6 Fe (2 at 2.48 and 4 at 2.51 Å), 2 Zn at 2.53 Å and 4 Ni (2 at 2.54 and 2 at 2.59 Å) [cuboctahedron]", "Zn": "8 Ni (4 at 2.51 and 4 at 2.53 Å) and 4 Fe at 2.59 Å [cuboctahedron]"}, "shortest_distances_of_other_pairs_Å": {"Zn–Zn": 3.45}, "lowest_mixture_of_other_formulas": [{"formula": "FeNi", "space_group": "P4/mmm", "share_of_atoms": 0.75, "formation_energy_eV_per_atom": -0.105, "structure_is_from": "the Materials Project"}, {"formula": "NiZn", "space_group": "P4/mmm", "share_of_atoms": 0.25, "formation_energy_eV_per_atom": -0.254, "structure_is_from": "the Materials Project"}], "energy_above_that_mixture_meV_per_atom": 47}, "run_times": {"relaxation_and_ground_state": ["The learned potential PET-OMat, first guess at the structure, which DFT may not use (8 atoms): 10 s on 4 vCPUs (AMD EPYC).", "r²SCAN single point, 8 runs (8 atoms): from 9 s (100 k-points, spin-polarised) to 19 s (360 k-points, spin-polarised, light settings) on 4 vCPUs (AMD EPYC), summing to 2.1 min.", "r²SCAN single point, 16 runs (spin-polarised): from 10 s to 25 s (both of those: 16 atoms, 192 k-points, light settings) on 16 vCPUs (AMD EPYC), summing to 4.0 min.", "r²SCAN relaxation, 4 runs (spin-polarised): from 14 s (8 atoms, 448 k-points, 6 steps) to 31 s (16 atoms, 216 k-points, 6 steps) on 16 vCPUs (AMD EPYC), summing to 99 s.", "r²SCAN single point with band energies (8 atoms, 990 k-points, bands at 391 k-points, spin-polarised): 27 s on 16 vCPUs (AMD EPYC).", "Together these used 1.8 vCPU-hours."]}}